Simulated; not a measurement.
{"formula": "LiCaYBr6", "space_group": "P-31c", "property": "point defect", "of": {"defect": "Cr on Li's site"}, "method": {"name": "r²SCAN+rVV10 supercell at one k-point, searched from several starting structures in PBEsol, corrected for its size, and set against HSE06's band edges", "program": "VASP 6.6.1, with our DFT code for the band edges and the permittivity, and pydefect 0.10.1 for the correction", "known_error": "Twenty-nine levels of Ti to Cu, nearly all in tetrahedral semiconductors, were 0.2 eV from measured ones on average, but both in gaps of over 3.5 eV were 0.8 too high; formation energies were 0.5 eV off for Schottky and Frenkel pairs, nearly all in halides, and a like calculation of neutral oxygen vacancies was 0.8 eV off."}, "notes": ["Charges from +3 to −1 were calculated, in a supercell of 54 atoms whose images lie 12.0 Å apart. There, at one mean-value k-point, away from Γ, VASP relaxed 30 defect structures with PBEsol, and then, with r²SCAN+rVV10, the best at each charge that the defect held. A relaxation stops, often at its first step in the second functional, once it is predicted to gain under 4 meV more in the first or 8 meV in the second, and that gain is counted. One that runs out of steps may have up to 50 meV left. The size correction (after Kumagai and Oba) uses a static permittivity of 8.3 to 8.7 by axis.", "The remaining notes are on the crystal's structure and ground state.", "The gap of a halide in r²SCAN+rVV10 is typically 25 to 35% too narrow, by our tests."], "caution": "Some of these results are doubtful; see the notes after them.", "values": {"host_band_gap_eV": 5.22, "stable_charges": [2, 1, 0], "transition_levels": [{"charges": "+2/+1", "above_valence_band_eV": 1.45, "below_conduction_band_eV": 3.76}, {"charges": "+1/0", "above_valence_band_eV": 3.16, "below_conduction_band_eV": 2.06}], "formation_energy_with_fermi_level_at_valence_band_top_eV": {"+2": -3.64, "+1": -2.19, "0": 0.97, "-1": 6.42}, "formation_energy_with_fermi_level_in_mid_gap_eV": 0.42, "growth_for_these_energies": {"favours_the_defect": "most", "chemical_potentials_from_elements_at_0_K_eV": {"Cr": 0.0, "Li": -1.99}, "in_equilibrium_with": ["the phases into which the crystal would decompose, in its place", "elemental Cr", "solid LiBr from the Materials Project", "solid CrBr₂ from the Materials Project"]}, "unpaired_electrons": {"+2": 3, "+1": 4, "0": 5}, "capture_of_a_carrier": {"charge_before": 0, "captures": "hole", "zero_phonon_line_eV": 3.16, "relaxation_energy_eV": 0.78, "mean_phonon_energy_meV": 19, "huang_rhys_factor": 40.2, "classical_barrier_to_nonradiative_capture_eV": 1.82, "emission_peak_if_radiative_eV": 2.38, "emission_width_at_300_K_eV": 0.48}}, "structure": {"cell": {"a": 6.932, "c": 12.756}, "sites": [["Li", "2c", "1/3", "2/3", 0.25], ["Ca", "2b", 0, 0, 0], ["Y", "2d", "2/3", "1/3", 0.25], ["Br", "12i", 0.0074, 0.3499, 0.127]], "relaxed_in": "r²SCAN+rVV10", "starting_structure": "a calculated one from the Alexandria database"}, "ground_state": {"method": "r²SCAN+rVV10", "program": "our DFT code", "energy_above_hull_meV_per_atom": 9, "magnetic_order": "none"}, "notes_on_the_results": {"notes": ["Aligned by the mean electrostatic potential, HSE06's valence-band top lies 0.45 eV below r²SCAN+rVV10's, and its conduction-band bottom 0.31 eV above r²SCAN+rVV10's, whose gap is 4.46 eV with the supercell's settings. Unless it is said below, a deep level stays put while those edges move, so its depth changes by that edge's shift.", "No negative state was found to be stable in the gap (though the crossing (0/−1) lies only 0.23 eV inside the conduction band).", "At a charge of +2, with three unpaired electrons and 95% of the atoms' spin on one Cr, it has 6 Br at 2.54 Å, where Li had 6 Br at 2.73 Å. At a charge of +1, with four unpaired electrons and 97% of the atoms' spin on one Cr, it has 6 Br at 2.59 to 2.87 Å, where Li had 6 Br at 2.73 Å. At a charge of 0, with five unpaired electrons and 97% of the atoms' spin on one Cr, it has 6 Br at 2.73 to 2.86 Å, where Li had 6 Br at 2.73 Å.", "These energies put the crystal 9 meV per atom above its competing phases of other formulas, which is within the functional's error, so it is taken as level with them, which narrows the chemical potentials' range or fixes them.", "At a charge of 0 the defect can capture a hole from the valence-band top, which frees 3.16 eV. The atoms then move, by 4.4 amu^½ Å in mass-weighted distance, and give 0.78 eV to phonons, so the emission peaks at 2.38 eV. Of that relaxation, 0.28 eV is the correction for the cell's size, mostly for the ions' polarisation beyond it. The motion and its forces are only those within the cell. By the forces that set off that motion, the phonons' mean energy is 19 meV, and so the Huang–Rhys factor is 40. That makes the band 0.29 eV wide at half its height in the cold, and 0.48 eV at 300 K. The two states' parabolas cross 1.8 eV up, which is the classical barrier to capture without light. Any error in HSE06's gap passes into these energies. Stiff modes rule the phonons' mean energy, so the Huang–Rhys factor is a lower bound. This isn't the light of a transition within Cr's own d or f shells, which wasn't calculated. The hole is taken from its band's edge, though by this method it first traps itself in this crystal, by 0.63 eV, which would lower the zero-phonon line by as much. In our tests in GaN, this method's emission peaks were 0.15 to 0.9 eV too low.", "At a charge of +1 at least one starting structure didn't settle, or rearranged the whole cell, and is left out. Where Cr has a partly filled d or f shell, its levels are less sure, since r²SCAN misplaces such a shell.", "Br₂ is taken as no richer than at 1000 K and 1 bar, and all else is at 0 K. With the Fermi level less than 2.19 eV above the valence-band top its energy is below zero, so it would form until it had pushed the Fermi level back.", "At a charge of −1, where it isn't stable, the last carriers may be the band's own, which only so small a cell holds near the defect. Only the nearest neighbours are listed, so longer bonds may be left out. HSE06 often makes so wide a gap too narrow, by a few tenths of an eV or, in the widest, by over 2 eV, so levels may lie further from one edge or both than is given, and one just inside the true gap may be missed. The edges' error also passes into the formation energies of charged states, and of those with a shallow or localised carrier."]}, "run_times": {"this_property": ["Our DFT code, r²SCAN single point, 2 runs (18 atoms): 13 s (32 k-points) and 17 s (75 k-points) on 4 vCPUs (Intel Xeon).", "Our DFT code, r²SCAN single point with band energies (18 atoms, 32 k-points, bands at 25 k-points): 7 s on 16 vCPUs (Intel Xeon).", "Our DFT code, r²SCAN single point with band energies, 2 runs (18 atoms): 18 s (48 k-points, bands at 4 k-points) and 19 s (32 k-points, bands at 9 k-points) on 4 vCPUs (Intel Xeon).", "Our DFT code, HSE06 single point (18 atoms, 12 k-points): 29 s on 16 vCPUs (Intel Xeon).", "Our DFT code, r²SCAN DFPT Γ-point phonons, permittivity and Born charges with their ground state (18 atoms, 32 k-points, further k-points of its own for the field's response): 39 s on 16 vCPUs (Intel Xeon).", "pydefect, finite-size charge corrections, 28 runs: 2 to 4 s each on 4 vCPUs, summing to 63 s.", "Its runs, timed or not, include those on the perfect crystal, and any on an element, but not those behind its hull of competing phases."]}}